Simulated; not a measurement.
{"step": "SiH2Cl2* → SiH2Cl* + Cl*", "covered_by": "Cl*, 14 in the cell, or 8.9 a nm²", "face": "IrSi(011)", "about": "Part of a network of reactions for the thermal atomic layer deposition of IrSi on itself. The slab was cut from the crystal at rev-vdW-DF2's lattice (a = 5.556, b = 3.295, c = 6.265 Å), and is 7.4 Å thick, with its lowest 50% of atoms held and Si outermost. In rev-vdW-DF2 it had the lowest surface energy, by only 1 to 3%, of 38 endings of 9 low-index faces that aren't polar, each in its smallest cell, at chemical potentials midway between those of the film's equilibria with its two neighbouring solids. In rev-vdW-DF2's tests of this slab with Cl, CO and an adatom, a finer k-mesh than the energies' moved an energy of adsorption by up to 0.03 eV (1.6%), and more held layers by 0.07 eV (4.1%), where the percentages are of those energies' mean size.", "method": "Plane-wave PAW DFT in our DFT code. rev-vdW-DF2 made the structures and vibrations, from starts that learned potentials proposed, and r²SCAN+rVV10, optB88-vdW and RPBE are single points on those structures. optB88-vdW is close kin to rev-vdW-DF2, so their agreement shows little. RPBE has no dispersion, so it binds large fragments too weakly, to the slab and to each other. A star marks what is adsorbed. Energies are electronic, with no zero-point energy unless they say so. PET-MAD ran with D3 dispersion. The slab is Ir48Si48, with its lowest 48 atoms held, in a cell of 1.57 nm² by 25 Å, with a dipole correction. Its k-mesh is 2×2 shifted for structures and 2×2 shifted for energies, which are extrapolated from a Gaussian smearing of 0.2 eV. Each energy had a search for lower electronic states. rev-vdW-DF2's also tested for a magnet, and the other methods have spin only where it found one. In a bond or a structure the slab's atoms are marked (s) and the layer's (l), and z is from the slab's highest atom under the layer alone. Atoms count as bonded within 1.22 times the sum of their covalent radii plus 0.1 Å, and hollows of different stacking aren't told apart. Wavenumbers are with the slab held still, so by the reduced mass the stretch of a bond to one of its atoms is too low, by up to about half where that atom is much the lighter. The layer is held still too, so the stretch of a heavy atom's bond to one of its light atoms can be several times too low. The layer's copies are spectators, and whatever the equation names is added to them. Every structure has that same count, which stay whole on the slab but are arranged anew, and its energy is taken against the layer alone, as its own search arranged it, which needn't be the lowest way. What is added can squeeze the spectators into the rest of a small cell, which can cost more than on a wide face at this coverage. Only a metal atom that is added, bare or in a complex, may bond to spectators, and not if one of its ligands is their like. Any other bond to one counts as another species, and so as another step. Whether such a layer would form, or last at a process's temperature, isn't tested here. Each reactant and product is at its lowest found, in a cell of its own with the whole layer. But SiH2Cl2* was sought by landing the free molecule, so a lower form may lie behind a barrier. A path may pass through such a form, and the values still count from the given one.", "the_layer_alone_in_rev-vdW-DF2": {"copies_by_their_bonds": {"Cl to 1 Si": 8, "Cl to 2 Ir": 6}}, "search": "The learned potential PET-MAD began 18 scans and 40 guesses with the bonds half made, tried tops in 64 further arrangements of the spectators, and refined the lowest. DFT tried 1 of its lowest paths, and a lower one may exist. Moves between sites, of the spectators too, are taken to be faster than the step.", "known_errors": ["Against 15 barriers of small molecules on Ru, Rh, Ir and NiAl, derived from measurements (three are those of functionals that match molecular beams, one of them RPBE), the mean absolute error was 0.41 eV (46% of the mean size) in rev-vdW-DF2, 0.50 (55%) in r²SCAN+rVV10, 0.35 (39%) in optB88-vdW and 0.16 (18%) in RPBE. On average rev-vdW-DF2 put the 7 from the gas 0.56 eV (77%) too low, the 5 splittings on the surface 0.29 eV (31%) too low and the 3 recombinations 0.28 eV (22%) too high. In rev-vdW-DF2, 29 differences between them of over 0.2 eV (0.87 on average) were 58% off, and 86% had the right sign. So rev-vdW-DF2 missed our pass mark (0.2 eV and 25%, with differences under 50% off and 85% right in sign). RPBE met it. Trends between faces are barely tested. No measured case had a halogen, a precursor or a large ligand, or was on Mo or a silicide.", "That check is of clean faces. Among spectators only two values were checked, water's binding among O on Ru and CO's barrier to burning among O on Rh (with 0.44 of a layer, against the measured 0.5), and the mean absolute error was 0.18 eV (20% of the mean size) in rev-vdW-DF2, 0.33 (37%) in r²SCAN+rVV10, 0.18 (21%) in optB88-vdW and 0.27 (30%) in RPBE. These are too few for a pass.", "A lower arrangement may exist. A fragment that is no step's reactant has seldom had such a start.", "Of 161 random states and tops on covered faces, a search twice as long from another seed found one lower by over 0.1 eV for 29 (18%), by 1.12 eV at most, and only a higher one for 25. It found one for 1 of the 2 that had none.", "In 14 random cases with no spin in the narrower cells, VASP's r²SCAN+rVV10 gave the saddles' heights over their two ends within 0.008 eV of this program's on average (1.0% of their mean size), and 0.04 eV at worst."], "outcome": "The top is a saddle that was converged on DFT's forces, with a negative curvature along its mode. DFT relaxations from its two sides gave the structures before and after it. Those could stop at 0.05 eV/Å, so either may be a shelf and no true minimum.", "top_above_the_reactants_eV": {"covered": {"rev-vdW-DF2": 0.75, "r²SCAN+rVV10": 0.76, "optB88-vdW": 0.98, "RPBE": 2.01, "range": "1.26 eV, 112% of their mean size (0.23 eV without RPBE)"}, "clean": {"rev-vdW-DF2": 0.02, "r²SCAN+rVV10": 0.03, "optB88-vdW": 0.01, "RPBE": -0.01}}, "top_above_the_free_molecule_eV": {"covered": {"rev-vdW-DF2": 0.43, "r²SCAN+rVV10": 0.38, "optB88-vdW": 0.55, "RPBE": 2.27, "range": "1.89 eV, 208% of their mean size (0.17 eV without RPBE)", "signs": "agree"}, "clean": {"rev-vdW-DF2": -0.42, "r²SCAN+rVV10": -0.48, "optB88-vdW": -0.48, "RPBE": 0.23}}, "top_above_the_products_eV": {"covered": {"rev-vdW-DF2": 0.81, "r²SCAN+rVV10": 0.75, "optB88-vdW": 0.84, "RPBE": 0.45, "range": "0.39 eV, 55% of their mean size (0.09 eV without RPBE)"}, "clean": {"rev-vdW-DF2": 1.79, "r²SCAN+rVV10": 2.09, "optB88-vdW": 1.6, "RPBE": 1.55}}, "reaction_energy_eV": {"covered": {"rev-vdW-DF2": -0.06, "r²SCAN+rVV10": 0.0, "optB88-vdW": 0.13, "RPBE": 1.56, "range": "1.62 eV, 370% of their mean size (0.19 eV without RPBE)", "signs": "differ"}, "clean": {"rev-vdW-DF2": -1.77, "r²SCAN+rVV10": -2.05, "optB88-vdW": -1.59, "RPBE": -1.56}}, "rise_of_the_top_from_the_clean_face_eV": {"rev-vdW-DF2": 0.85, "r²SCAN+rVV10": 0.86, "optB88-vdW": 1.03, "RPBE": 2.04, "range": "1.19 eV, 100% of their mean size (0.18 eV without RPBE)", "signs": "agree"}, "rates": {"about": "By transition-state theory, at kT/h over the highest in free energy of the top and the two sides, with no tunnelling, diffusion or count of equivalent paths. Where two fragments meet, a constant is per site, and is to be multiplied by both coverages. The adsorbate's atoms vibrate harmonically on a rigid slab, with imaginary modes and those under 50 cm⁻¹ raised to that, which understates the entropy of what is loosely bound. They leave out the layer's own vibrations and the entropy of its arrangements.", "°C": [200, 300, 400], "forward": {"rev-vdW-DF2_zero_point_change_to_the_top_eV": -0.03, "rev-vdW-DF2_prefactor_over_the_top_at_300_°C_per_s": "8.7e+10", "log10_rate_constant_per_s": {"rev-vdW-DF2": [3.2, 4.6, 5.5], "r²SCAN+rVV10": [3.2, 4.6, 5.5], "optB88-vdW": [0.9, 2.6, 3.9], "RPBE": [-10.1, -6.4, -3.8], "range": [13.3, 11.0, 9.3], "range_without_RPBE": [2.3, 2.0, 1.6]}}, "backward": {"rev-vdW-DF2_zero_point_change_to_the_top_eV": -0.01, "rev-vdW-DF2_prefactor_over_the_top_at_300_°C_per_s": "1.1e+13", "log10_rate_constant_per_s": {"rev-vdW-DF2": [4.5, 6.0, 7.1], "r²SCAN+rVV10": [5.1, 6.6, 7.5], "optB88-vdW": [4.2, 5.8, 6.9], "RPBE": [8.4, 9.2, 9.8], "range": [4.2, 3.4, 2.9], "range_without_RPBE": [0.9, 0.8, 0.6]}}, "from_the_gas": {"about": "Of an ideal gas that is trapped at every collision, and then either leaves or takes this step, on 15 sites a nm². It assumes a free way to where the path begins, which may be a ready hole in the layer, so the real chance may be orders of magnitude lower.", "collisions_per_site_and_s_at_10_Pa": [8000.0, 7300.0, 6700.0], "log10_chance_per_collision_if_the_way_in_is_free": {"rev-vdW-DF2": [-9.9, -8.9, -8.2], "r²SCAN+rVV10": [-9.3, -8.5, -7.8], "optB88-vdW": [-11.1, -9.9, -9.1], "RPBE": [-29.5, -25.1, -22.0], "range": [20.2, 16.6, 14.2], "range_without_RPBE": [1.8, 1.4, 1.3]}}}, "in_rev-vdW-DF2": {"apart": {"SiH2Cl2*": "it lies clear of the slab", "Cl*": "Cl to 1 Si", "SiH2Cl*": "Si to 2 Ir; H to 1 Ir; Cl to 1 Si"}, "along_the_path": {"before": {"eV_against_the_top_on_the_structures_mesh": -0.2, "parting_Cl1–Si2_Å": 2.14, "bonded": "Cl to 1 Si"}, "top": {"eV_against_the_top_on_the_structures_mesh": 0.0, "parting_Cl1–Si2_Å": 2.26, "bonded": "Cl to 1 Si; Si to 1 Ir; H to 1 Ir"}, "after": {"eV_against_the_top_on_the_structures_mesh": -0.76, "parting_Cl1–Si2_Å": 3.52, "bonded": "Cl to 1 Si; Si to 2 Ir; H to 1 Ir"}}, "at_the_top": {"bonds_to_the_slab_Å": {"Cl1–Si(s)": [2.27], "Si2–Ir(s)": [2.76], "H3–Ir(s)": [1.78]}, "own_bonds_Å": {"Cl1–Si2": 2.26, "Si2–H3": 1.6, "Si2–H4": 1.46, "Si2–Cl5": 2.07}, "bader_charge_e": -0.01, "bader_charges_e": {"Cl1": -0.7, "Si2": 2.45, "H3": -0.48, "H4": -0.57, "Cl5": -0.7}, "work_function_eV": {"the_layer_alone": 5.97, "with_it": 5.77}, "wavenumbers_cm-1": "36i 73 89 139 147 225 251 314 391 486 607 714 1359 1460 2302", "to_the_nearest_spectators_Å": ["H4–Cl(l) 2.51", "Cl1–Cl(l) 3.24", "Cl5–Cl(l) 3.31"], "structure_Å": "Cl1 0.00 0.00 1.95; Si2 2.24 0.11 1.68; H3 2.61 -1.20 0.83; H4 2.60 1.53 1.72; Cl5 2.59 -0.61 3.59; Si(s) -0.50 0.04 -0.26; Ir(s) 3.41 -0.71 -0.68; Cl(l) 4.44 3.08 1.01; Cl(l) 0.60 -3.03 0.98; Cl(l) 4.02 -3.15 2.01"}}, "notes": ["The clean face's top is no saddle.", "In RPBE the reactant lies above the free molecule at this structure, so barriers and rates from that state mean little there."], "doubts": ["Some of these results are doubtful; see the notes after them."], "notes_on_the_results": {"doubts": ["In rev-vdW-DF2 1 of 5 starts of SiH2Cl2* on the clean face didn't stay as they were. The lowest of those became SiHCl* + Cl* + H*, 1.90 eV below the given state, which may be short-lived."]}, "run_times": ["a search for a fragment's layers with the learned potential PET-MAD (120 atoms): 4,595 s on 16 vCPUs (AMD EPYC).", "anneals by molecular dynamics, and relaxations with a learned potential, and not DFT (110 atoms): 106 s on one shared H100.", "relaxations with a learned potential, and not DFT (110 atoms): 1 s on one shared H100.", "rev-vdW-DF2 relaxation of a slab in our DFT code, 5 runs (110 atoms): 137 to 169 s each on 16 vCPUs (AMD EPYC).", "rev-vdW-DF2 single point on a slab in our DFT code, with a search for lower electronic states, 4 runs (110 to 115 atoms): 48 to 576 s each on 16 vCPUs (AMD EPYC, Intel Xeon).", "a search for a fragment's poses with the learned potential PET-MAD (101 atoms): 698 s on 16 vCPUs (AMD EPYC).", "a search for a step's saddles with the learned potential PET-MAD, 2 runs (101 to 115 atoms): 1,164 to 1,783 s each on 16 vCPUs (AMD EPYC, Intel Xeon).", "a search for a fragment's poses among spectators with the learned potential PET-MAD (115 atoms): 366 s on 16 vCPUs (Intel Xeon).", "rev-vdW-DF2 search for a saddle and its ends in our DFT code, with the learned potential PET-MAD choosing the steps (115 atoms): 541 s on 16 vCPUs (AMD EPYC).", "r²SCAN+rVV10 single point on a slab in our DFT code, with a search for lower electronic states, 2 runs (110 to 115 atoms): 274 to 424 s each on 16 vCPUs (Intel Xeon).", "optB88-vdW single point on a slab in our DFT code, with a search for lower electronic states, 2 runs (110 to 115 atoms): 41 to 65 s each on 16 vCPUs (AMD EPYC, Intel Xeon).", "RPBE single point on a slab in our DFT code, with a search for lower electronic states, 2 runs (110 to 115 atoms): 31 to 32 s each on 16 vCPUs (AMD EPYC).", "rev-vdW-DF2 force constants of an adsorbate by finite differences in our DFT code (115 atoms): 601 s on 16 vCPUs (AMD EPYC)."]}